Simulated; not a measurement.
{"formula": "NaY(BH4)4", "space_group": "C222_1", "property": "large polarons", "method": {"name": "r²SCAN, by Fröhlich's model and Feynman's solution of it, from the band masses, the Born charges and the vibrations at Γ", "program": "dft", "known_error": "In our tests on six simple semiconductors and halides, the electrons' coupling lay within 20% of the value that follows from measurements in five (listed by Devreese, arXiv:cond-mat/0004497) and was half of it in CuCl (whose measured phonon we took from memory), and holes, edges of d or f bands and compounds of Pb, Bi or Po weren't tested."}, "notes": ["Masses are in electron masses, at the polar phonons' energy from each band edge, and α is the Fröhlich coupling. The model leaves out short-range forces, which can trap a carrier whatever its α.", "Here k is in the reciprocal vectors of the cell that is given.", "The remaining notes are on the crystal's structure and ground state.", "The gap in r²SCAN is typically 20 to 30% too narrow, by our tests."], "caution": "Some of these results are doubtful; see the notes after them.", "values": {"electron_frohlich_coupling": 7.1, "electron_polaron_binding_meV": null, "electron_polaron_mass_m_e": null, "hole_frohlich_coupling": null, "hole_polaron_binding_meV": null, "hole_polaron_mass_m_e": null, "mean_longitudinal_polar_phonon_meV": 26}, "structure": {"cell": {"a": 8.561, "b": 12.145, "c": 9.133}, "sites": [["Na", "4a", 0.0645, 0, 0], ["Y", "4b", 0, 0.6547, 0.25], ["B", "8c", 0.0019, 0.2276, 0.9698], ["B", "8c", 0.2382, 0.4614, 0.7508], ["H", "8c", -0.0003, 0.1729, 0.4211], ["H", "8c", 0.0314, 0.3241, 0.9998], ["H", "8c", 0.102, 0.1976, 0.8807], ["H", "8c", 0.125, 0.2255, 0.5942], ["H", "8c", 0.1411, 0.4948, 0.8395], ["H", "8c", 0.1438, 0.0149, 0.7433], ["H", "8c", 0.1755, 0.466, 0.6291], ["H", "8c", 0.236, 0.1362, 0.2764]], "relaxed_in": "r²SCAN", "starting_structure": "a calculated one from the Materials Project"}, "ground_state": {"method": "r²SCAN", "program": "dft", "energy_above_hull_meV_per_atom": 14, "magnetic_order": "none"}, "notes_on_the_results": {"notes": ["ε∞ is 2.33 and ε₀ is too large to be sure of, and 1/ε∞ − 1/ε₀, as a mean over directions, is 0.227. The longitudinal polar modes that screen most lie between 7 and 58 meV. One mean stands for them only roughly.", "Electrons, at a point near k = (0, 1, 0.25): the conductivity mass is 1.5, and α uses ⟨√m⟩² = 1.5. Summed over the polar modes, α is 7.10, and with a mean phonon of 26 meV the length √(ħ/2mω) is 10.1 Å. The polaron is bound by 212 meV, and its mass is 24. The polaron's binding and mass count as no value, since so strongly coupled a carrier may well trap itself and hop, which a large polaron's model doesn't describe. Another valley at Γ, 0.15 eV further from the gap, is left out.", "Holes, at a point near k = (0.5, 0.5, 0.33): the conductivity mass is 4.9, and α uses ⟨√m⟩² = 10. Summed over the polar modes, α is 17.57, and with a mean phonon of 26 meV the length √(ħ/2mω) is 3.8 Å. The polaron is bound by 941 meV, and its mass is 25000. With the band's anisotropy, the coupling adds to the polaron's mass, to first order, as α = 32.83 would in a round band. By direction and band, the masses run from about 1.9 to 94 or more, so one mass stands for them only roughly. The polaron's binding and mass are unsure, since so strongly coupled a carrier may well trap itself and hop, which a large polaron's model doesn't describe. Another valley at a point near k = (0, 1, 0.12), 0.08 eV further from the gap, is left out. None of these numbers for the holes counts as a value, since in some directions their band turns back short of the energy at which its mass is fitted, so that the fitted masses jump from one direction to the next.", "Each band within 0.12 eV of an edge is calculated out to 0.4 Å⁻¹ from it, and interpolated smoothly between the calculated directions. The conductivity mass is from the carriers' mean squared speed in those bands, by Boltzmann's weights. Their kT is set to two fifths of the phonons' energy, so that a parabolic band's current would be carried at that energy.", "For the coupling and the range of masses, a band is taken as a parabola in each direction, which understates α and the polaron's mass where it flattens further out. Where it doesn't reach the phonons' energy, the parabola is fitted where it comes nearest to that, and is rough. In the coupling, a split-off band counts by its Boltzmann factor at 300 K, or is left out if it's over 0.04 eV away and flat in some direction. A polaron's mass is the conductivity mass times the factor that Feynman's whole solution gives for the ellipsoid that best fits its band.", "The lowest vibration at Γ, at 33 cm⁻¹, is too near zero to tell whether the crystal would distort.", "The stiffness against its softest strain is too small, or too uncertain, to tell whether the structure is mechanically stable."]}, "run_times": {"this_property": ["r²SCAN DFPT Γ-point phonons, permittivity and Born charges with their ground state (44 atoms, 3×3×3 k-mesh, further k-points of its own for the field's response): 72 s on 16 vCPUs (AMD EPYC).", "r²SCAN single point with band energies, 8 runs (44 atoms, 3×3×3 k-mesh): from 7 s (bands at 4 k-points) to 36 s (bands at 196 k-points) on 16 vCPUs (AMD EPYC), summing to 1.7 min.", "Together these used 46 vCPU-minutes."]}}